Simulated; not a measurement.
{"formula": "SrNi2As2", "space_group": "I4/mmm", "property": "relaxed structure and formation energy", "method": {"name": "r²SCAN", "program": "dft", "known_error": "On compounds other than oxides and halides in our tests, it missed measured formation enthalpies by 0.06 eV per atom and volumes by 1.6% on average. Its competing phases and elements may have used one too. Put on one zero, their energies agreed within 0.13 meV per atom in nine of ten, but about one magnetic run in fifty ended in another state."}, "notes": ["A learned potential took the relaxation's first steps, and DFT finished it. No distortion of lower symmetry was looked for, except any that an order of spins or orbitals brings, so the crystal may be unstable against one.", "The hull is built from a list of measured and predicted phases of these elements, in the same method. Most of those were relaxed by a learned potential and then loosely by DFT, which in a few left the potential's cell as it was.", "In our tests the cohesive energies of 22 transition metals missed by 0.4 eV per atom on average, and a compound carries its elements' errors in proportion.", "The states at the Fermi level are averaged over about 0.1 eV.", "Our list of phases has no other structure of this formula, so none was compared."], "values": {"formation_energy_eV_per_atom": -0.729, "energy_above_hull_meV_per_atom": 0, "cohesive_energy_eV_per_atom": 4.1, "band_gap_eV": 0.0, "states_at_fermi_level_per_eV_per_atom": 0.63, "unenhanced_sommerfeld_coefficient_mJ_per_K2_per_mol_of_atoms": 1.49, "density_g_per_cm3": 6.46, "volume_Å3_per_atom": 18.26, "magnetic_order": "none", "dimensions_of_bonding": 3, "is_polar": false, "nearest_neighbours_Å": {"Ni–As": 2.34, "Sr–As": 3.3}, "neighbours": {"Sr": "8 As at 3.30 Å [distorted SrAs₈ cube; 2 more As at 3.88 Å]", "Ni": "4 As at 2.34 Å and 4 Ni at 2.89 Å [NiAs₄ tetrahedron, angles 104 to 121°]", "As": "4 Ni at 2.34 Å and 4 Sr at 3.30 Å"}, "shortest_distances_of_other_pairs_Å": {"Sr–Ni": 3.42}, "lowest_mixture_of_other_formulas": [{"formula": "SrNi5As3", "space_group": "Cmcm", "share_of_atoms": 0.72, "formation_energy_eV_per_atom": -0.551, "structure_is_from": "the Materials Project"}, {"formula": "Sr3As4", "space_group": "Fdd2", "share_of_atoms": 0.28, "formation_energy_eV_per_atom": -1.151, "structure_is_from": "the Materials Project"}], "energy_above_that_mixture_meV_per_atom": -10}, "measured": ["The measured Debye temperature is 244 K, from the low-temperature heat capacity, on a single crystal (Bauer et al., arXiv:0808.1694, 2008).", "The measured superconducting critical temperature is 0.62 K, from the heat capacity, on a single crystal (Bauer et al., arXiv:0808.1694, 2008).", "The measured Sommerfeld coefficient is 8.7 mJ/K² per mole of formula units, from 0.7 to 3 K, from the heat capacity, on a single crystal (Bauer et al., arXiv:0808.1694, 2008).", "Measured: Sommerfeld coefficient 1.74 mJ/(K² mol of atoms) (from 0.7 to 3 K, from the heat capacity, on a single crystal)."], "structure": {"cell": {"a": 4.082, "c": 10.959}, "sites": [["Sr", "2a", 0, 0, 0], ["Ni", "4d", 0, 0.5, 0.25], ["As", "4e", 0, 0, 0.3543]], "relaxed_in": "r²SCAN", "before_relaxation": {"source": "a calculated one from the Materials Project", "space_group": "I4/mmm", "cell": {"a": 4.073, "c": 10.991}, "sites": [["Sr", "2a", 0, 0, 0], ["Ni", "4d", 0, 0.5, 0.25], ["As", "4e", 0, 0, 0.3547]]}}, "notes_on_the_results": {"notes": ["Through its 8 As, Sr shares faces with 4 Sr, edges with 4 Sr and 8 Ni, and corners with 16 Ni. Through its 4 As, Ni shares edges with 4 Sr and 4 Ni, and corners with 8 Sr and 4 Ni (Ni–As–Ni 121°).", "The formation energy is relative to fcc Sr (ferromagnetic in r²SCAN, unlike the real metal; the moments lower that metal by about 8 meV per Sr atom), ferromagnetic fcc Ni and black As (not its usual form).", "The relaxed crystal is itself among the listed phases, one from the Materials Project, and the Materials Project or the COD lists a sample in its space group.", "No lower state came from starting with parallel or opposed spins."]}, "run_times": {"relaxation_and_ground_state": ["r²SCAN single point, 12 runs: from 6 s (5 atoms, 400 k-points, light settings) to 16 s (10 atoms, 200 k-points, spin-polarised, light settings) on 4 vCPUs (AMD EPYC), summing to 2.1 min.", "r²SCAN relaxation (5 atoms, 512 k-points, 8 steps): 16 s on 4 vCPUs (AMD EPYC).", "r²SCAN single point with band energies (5 atoms, 512 k-points, bands at 210 k-points): 17 s on 4 vCPUs (AMD EPYC).", "Together these used 10 vCPU-minutes."]}}